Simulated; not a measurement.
{"formula": "TaZn2", "space_group": "Fd-3m", "property": "plasma frequency and Fermi velocity", "method": {"name": "r²SCAN", "program": "The DFT code and BoltzTraP2 26.3.1", "known_error": "In our tests on 28 metals, its plasma frequencies missed the measured ones by 13% in the median and were mostly too high, most of all in the magnets Fe and FeSn, at 1.7 and 2.6 times the measured."}, "notes": ["BoltzTraP2 interpolated the bands from 511 irreducible k-points. The sums over the Fermi surface are at 300 K, without spin–orbit coupling. The plasma frequency is Drude's, unscreened. All electrons are taken to have one mean free path λ, which isn't calculated. Correlations that make electrons heavier are left out."], "structure": {"origin_choice": 2, "cell": {"a": 7.039}, "sites": [["Ta", "8a", 0.125, 0.125, 0.125], ["Zn", "16d", 0.5, 0.5, 0.5]], "relaxed_in": "r²SCAN", "starting_structure": "a calculated one from the Open Quantum Materials Database"}, "values": {"plasma_frequency_eV": 4.15, "rms_fermi_velocity_1e5_m_per_s": 5.09, "resistivity_times_mean_free_path_1e-16_ohm_m2": 14.9}, "ground_state": {"method": "r²SCAN", "program": "dft", "energy_above_hull_meV_per_atom": 0, "magnetic_order": "none"}, "notes_on_the_results": {"notes": ["On their own k-mesh, these sums have 0.37 states per eV and atom at the Fermi level."]}, "run_times": {"this_property": ["r²SCAN single point with band energies, 6 runs (6 atoms, 8×8×8 k-mesh): from 9 s (bands at 45 k-points) to 25 s (bands at 320 k-points) on 4 vCPUs (Intel Xeon), summing to 1.8 min.", "r²SCAN single point with band energies (6 atoms, 8×8×8 k-mesh, bands at 511 k-points): 8 s on 16 vCPUs (Intel Xeon).", "BoltzTraP2, band interpolation and Boltzmann transport, 4 runs (6 atoms, 4 bands): from 7 s (220 irreducible k-points) to 12 s (84 irreducible k-points) on 4 vCPUs, summing to 41 s.", "Together these used 12 vCPU-minutes."]}}